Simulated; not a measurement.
{"material": "amorphous SiO₂/largely crystalline HfO₂ with an oxide layer of 75% Ac and 25% Pb", "family": "dipole layers between amorphous silica and largely crystalline hafnia", "design": {"dopant": "Pb", "codopant": "Ac", "share": 75}, "added_cations_1e14_per_cm2": {"Ac": 5.44, "Pb": 1.81}, "method": "Learned potentials made this structure. NEP89 quenched the two films, and PET-MAD relaxed them, and then, with every mass set to 25 u, melted the middle of the stack at 5000 K, held it at 3200 K for 4.5 ps, cooled it to 1400 K in 9 ps and then to 100 K, and relaxed it. r²SCAN at 500 eV (PAW, Γ point, dipole correction) then relaxed it for up to 12 steps, towards 0.12 eV/Å. Atoms tagged 0 stayed where the potentials put them, and those tagged 2 moved as one body. The undoped stacks' and crystalline oxides' values were calculated beforehand in the DFT code, with the same PAW files. A threshold shift is the vacuum step of a blank, which is the same stack with a layer of HfO₂, less this stack's.", "check_against_measurements": "This method missed its check: for six elements, differences between mean shifts were 0.32 V off, where 0.25 was allowed and predicting no change gives 0.44. That supports a large change's direction, and not its size. The other quantities are unchecked. No measured shift was compared for Ac. No measured shift was compared for Pb.", "limits": "There is no silicon channel, gate metal or fixed charge, and the layer was put at the interface by hand. The potentials have no explicit long-range electrostatics. PET-MAD's energies favour large dipoles more than r²SCAN's do, so it probably exaggerates differences between layers. The slab's free faces can set its gap. The melt's height is fixed by an assumed volume for each oxide, which the added thickness mostly repeats.", "note": "This is one small glass. Its step scatters from glass to glass by 0.6 to 1.2 V, depending on the layer, so only the mean of many is a prediction. A state's shares are as the DFT code divides it among the atoms, and another division would give other shares.", "zero_of_the_shifts": "The blank only adds HfO₂ to HfO₂, which should shift nothing, yet its vacuum step lies 0.26 ± 0.05 V from that of the stack with no layer, for an unknown cause. So the zero of these shifts is unsure by about that much, and those from the blank were mostly more negative than the measured ones.", "threshold_shift_of_all_cells_V": {"mean": -0.815, "standard_error": 0.072, "cells": 127, "mean_from_the_stack_with_no_layer": -0.549}, "r2SCAN": {"vacuum_step_hafnia_less_silica_eV": -0.491, "slab_gap_eV": 3.776, "highest_filled_state_shares": {"Si": 0.01, "O": 0.72, "Hf": 0.03, "Ac": 0.01, "Pb": 0.23}, "lowest_empty_state_shares": {"Si": 0.01, "O": 0.41, "Hf": 0.54, "Ac": 0.01, "Pb": 0.02}, "threshold_shift_V": -0.75, "largest_force_left_eV_per_angstrom": 0.232, "dopants": {"Ac": {"effective_coordination_number": 5.48, "oxygen_bond_angstrom": 2.543, "share_of_its_oxygens_on_Si": 0.59, "share_of_its_oxygens_on_Hf": 0.48}, "Pb": {"effective_coordination_number": 5.3, "oxygen_bond_angstrom": 2.436, "share_of_its_oxygens_on_Si": 0.17, "share_of_its_oxygens_on_Hf": 0.83}}, "Si_O_Si_bridges": 42, "oxygens_on_one_Si": 12, "O_O_bonds": 0}, "structure_from_the_learned_potentials": {"cell_angstrom": [10.5, 10.5, 30.0], "elements": "Si Si O O O O Si Si O Si Si Si O O Si O O O O O Si Si Si O Si Si O O Si Si O Si O O O O O Si Si O O O O O O O O O O O Si O Si O O O Si O O O Si O O O O O O O O Si Si O O O O O Hf Hf Hf O O O Hf O O O O O Hf O Hf O Hf O O O O Hf O O Hf O Hf Hf Hf O O Hf Hf O Hf O O O O O Hf O O O O O Hf Hf Hf O Hf O Hf O O O O O O Hf O O O O O Hf O Hf O O O Ac Pb O Ac Ac Ac O O O Pb Ac O O O O Ac", "tags": "1110111010001000001010101001111100010000111001100100101001011110011001011121111112121222212121211222122211121122221211122121211222111122222211211111111111111111111", "positions_angstrom": [[0.14, 3.679, 11.687], [8.376, 0.847, 9.324], [2.026, 5.794, 9.773], [2.651, 1.291, 7.364], [1.664, 3.608, 11.169], [10.197, 8.578, 11.392], [7.349, 1.2, 15.707], [8.625, 1.405, 6.254], [5.527, 9.095, 13.205], [2.862, 2.906, 7.294], [1.826, 6.92, 8.647], [10.411, 3.842, 6.205], [7.312, 10.192, 16.337], [6.499, 3.457, 7.528], [7.624, 4.631, 7.572], [4.256, 3.054, 6.373], [7.015, 5.874, 6.748], [8.949, 10.359, 5.832], [9.727, 0.019, 9.836], [7.37, 8.236, 5.706], [0.47, 9.45, 10.201], [3.783, 0.12, 7.402], [2.729, 4.369, 10.166], [3.461, 9.398, 6.37], [8.551, 8.405, 11.669], [7.291, 8.768, 8.912], [8.755, 1.414, 7.898], [8.483, 7.028, 12.558], [10.056, 1.762, 13.971], [8.236, 3.836, 10.282], [10.118, 4.948, 12.642], [4.298, 8.169, 12.658], [2.096, 7.242, 5.501], [6.136, 8.044, 8.022], [7.091, 1.838, 5.768], [3.014, 8.482, 13.56], [9.135, 4.276, 7.118], [0.604, 6.722, 5.988], [6.324, 7.329, 6.559], [3.176, 3.6, 8.753], [10.085, 2.343, 12.434], [3.911, 8.568, 11.102], [7.823, 2.173, 10.211], [7.843, 4.937, 9.136], [9.776, 2.42, 5.623], [7.688, 8.102, 10.324], [1.148, 8.327, 9.237], [1.421, 3.504, 6.788], [3.222, 7.095, 7.824], [9.842, 3.794, 10.278], [3.409, 7.758, 6.346], [8.639, 8.682, 7.953], [8.523, 5.386, 12.838], [4.869, 7.239, 5.837], [4.29, 0.659, 11.231], [10.0, 7.893, 5.724], [8.78, 8.806, 6.305], [1.794, 10.224, 10.753], [7.026, 10.352, 9.16], [7.735, 4.434, 11.721], [4.113, 5.038, 12.78], [7.813, 5.347, 14.269], [2.744, 5.071, 13.645], [5.224, 0.85, 7.177], [3.758, 9.966, 8.862], [5.143, 3.986, 13.449], [4.776, 6.594, 12.789], [0.204, 5.249, 5.368], [0.657, 6.54, 7.606], [3.449, 10.023, 10.472], [5.748, 2.313, 6.656], [0.262, 2.873, 14.906], [3.697, 0.4, 19.279], [6.44, 2.553, 20.898], [8.012, 2.494, 24.627], [1.566, 9.593, 16.219], [7.724, 5.658, 18.919], [5.187, 4.319, 20.474], [5.793, 7.742, 20.337], [5.435, 8.544, 18.545], [6.104, 9.593, 21.006], [2.762, 5.999, 24.62], [9.762, 7.822, 20.652], [10.453, 2.497, 24.57], [8.911, 9.643, 20.348], [8.014, 5.993, 24.622], [2.755, 9.498, 24.624], [10.407, 7.75, 22.613], [9.158, 7.746, 24.199], [4.968, 8.104, 15.926], [6.571, 9.494, 23.099], [1.064, 0.688, 18.941], [9.159, 0.743, 24.202], [1.232, 5.943, 21.016], [7.684, 4.241, 22.81], [7.702, 7.731, 19.478], [0.472, 7.606, 19.119], [3.905, 0.745, 24.2], [5.158, 0.744, 22.615], [7.687, 0.742, 22.813], [2.36, 2.225, 19.082], [5.158, 7.743, 22.613], [3.906, 7.747, 24.196], [3.908, 4.246, 24.201], [10.275, 0.719, 20.45], [9.01, 0.843, 18.575], [6.397, 4.097, 18.87], [1.322, 5.999, 23.093], [7.892, 9.649, 18.449], [6.574, 5.895, 20.944], [6.572, 5.993, 23.098], [7.686, 7.746, 22.811], [5.158, 4.245, 22.616], [10.409, 0.745, 22.614], [0.908, 9.401, 21.042], [10.454, 5.998, 24.567], [0.744, 8.053, 17.198], [2.675, 1.983, 17.077], [6.482, 0.78, 18.889], [2.436, 7.75, 22.805], [2.437, 0.749, 22.808], [5.926, 1.41, 14.925], [6.571, 2.491, 23.1], [7.81, 2.461, 19.013], [1.319, 9.499, 23.094], [9.2, 2.542, 20.485], [5.202, 0.884, 20.443], [10.45, 9.499, 24.569], [1.322, 2.498, 23.096], [2.76, 2.498, 24.625], [8.035, 9.622, 12.551], [8.988, 4.188, 18.518], [9.184, 5.87, 20.411], [4.563, 6.11, 19.499], [5.196, 9.494, 24.567], [9.159, 4.243, 24.197], [5.202, 2.494, 24.573], [5.204, 5.998, 24.573], [8.007, 9.495, 24.632], [2.436, 4.248, 22.81], [3.965, 2.798, 20.202], [0.036, 4.257, 20.304], [10.408, 4.244, 22.611], [4.619, 6.823, 17.44], [2.801, 7.732, 17.699], [1.19, 2.445, 20.936], [6.764, 6.251, 17.153], [0.866, 8.588, 13.88], [2.48, 7.756, 20.205], [8.454, 1.492, 14.477], [1.814, 4.514, 15.732], [6.104, 4.123, 15.593], [3.914, 10.159, 16.988], [0.651, 6.788, 15.712], [1.303, 3.935, 18.748], [3.97, 4.647, 11.165], [0.318, 1.029, 16.779], [6.187, 0.9, 12.507], [0.247, 0.323, 14.025], [7.504, 2.372, 16.814], [4.105, 5.131, 16.52], [9.313, 8.761, 17.286], [6.99, 8.034, 14.909]]}, "structure_after_r2SCAN": {"cell_angstrom": [10.5, 10.5, 30.0], "elements": "Si Si O O O O Si Si O Si Si Si O O Si O O O O O Si Si Si O Si Si O O Si Si O Si O O O O O Si Si O O O O O O O O O O O Si O Si O O O Si O O O Si O O O O O O O O Si Si O O O O O Hf Hf Hf O O O Hf O O O O O Hf O Hf O Hf O O O O Hf O O Hf O Hf Hf Hf O O Hf Hf O Hf O O O O O Hf O O O O O Hf Hf Hf O Hf O Hf O O O O O O Hf O O O O O Hf O Hf O O O Ac Pb O Ac Ac Ac O O O Pb Ac O O O O Ac", "tags": "1110111010001000001010101001111100010000111001100100101001011110011001011121111112121222212121211222122211121122221211122121211222111122222211211111111111111111111", "positions_angstrom": [[0.232, 3.531, 11.497], [8.402, 0.826, 9.313], [2.003, 5.802, 9.779], [2.651, 1.291, 7.364], [1.769, 3.502, 11.056], [10.28, 8.424, 11.14], [7.549, 0.987, 15.428], [8.625, 1.405, 6.254], [5.862, 9.038, 12.962], [2.862, 2.906, 7.294], [1.826, 6.92, 8.647], [10.411, 3.842, 6.205], [7.548, 9.987, 16.032], [6.499, 3.457, 7.528], [7.624, 4.631, 7.572], [4.256, 3.054, 6.373], [7.015, 5.874, 6.748], [8.949, 10.359, 5.832], [9.763, 0.013, 9.772], [7.37, 8.236, 5.706], [0.515, 9.457, 10.093], [3.783, 0.12, 7.402], [2.781, 4.391, 10.139], [3.461, 9.398, 6.37], [8.672, 8.292, 11.554], [7.291, 8.768, 8.912], [8.755, 1.414, 7.898], [8.705, 6.894, 12.416], [10.167, 1.497, 13.602], [8.312, 3.799, 10.216], [10.287, 4.774, 12.492], [4.524, 8.217, 12.654], [2.096, 7.242, 5.501], [6.136, 8.044, 8.022], [7.091, 1.838, 5.768], [3.422, 8.728, 13.725], [9.135, 4.276, 7.118], [0.604, 6.722, 5.988], [6.324, 7.329, 6.559], [3.176, 3.6, 8.753], [10.137, 2.14, 12.089], [3.823, 8.554, 11.16], [7.863, 2.152, 10.171], [7.843, 4.937, 9.136], [9.776, 2.42, 5.623], [7.689, 8.036, 10.281], [1.246, 8.404, 9.09], [1.421, 3.504, 6.788], [3.222, 7.095, 7.824], [9.918, 3.751, 10.096], [3.409, 7.758, 6.346], [8.639, 8.682, 7.953], [8.736, 5.263, 12.732], [4.869, 7.239, 5.837], [4.332, 0.635, 11.198], [10.0, 7.893, 5.724], [8.78, 8.806, 6.305], [1.8, 10.218, 10.733], [7.026, 10.352, 9.16], [7.866, 4.361, 11.667], [4.22, 5.097, 12.655], [8.113, 5.23, 14.189], [2.797, 5.176, 13.406], [5.224, 0.85, 7.177], [3.758, 9.966, 8.862], [5.231, 4.022, 13.3], [4.878, 6.627, 12.666], [0.204, 5.249, 5.368], [0.657, 6.54, 7.606], [3.463, 10.02, 10.483], [5.748, 2.313, 6.656], [0.438, 2.59, 14.509], [3.997, 0.14, 18.686], [6.721, 2.24, 20.448], [8.328, 2.172, 24.143], [1.633, 9.368, 15.788], [8.026, 5.363, 18.552], [5.447, 4.022, 19.989], [6.066, 7.435, 19.903], [5.754, 8.261, 18.141], [6.402, 9.295, 20.525], [3.078, 5.677, 24.136], [10.007, 7.528, 20.213], [10.77, 2.175, 24.085], [9.176, 9.355, 19.97], [8.33, 5.671, 24.138], [3.072, 9.176, 24.14], [10.724, 7.428, 22.129], [9.475, 7.424, 23.715], [5.344, 7.767, 15.54], [6.888, 9.172, 22.615], [1.343, 0.343, 18.464], [9.476, 0.421, 23.717], [1.6, 5.588, 20.534], [8.001, 3.919, 22.326], [8.008, 7.424, 19.123], [0.682, 7.25, 18.666], [4.222, 0.423, 23.716], [5.474, 0.422, 22.131], [8.003, 0.42, 22.329], [2.649, 1.868, 18.572], [5.475, 7.421, 22.128], [4.222, 7.425, 23.712], [4.224, 3.924, 23.717], [10.572, 0.406, 19.977], [9.278, 0.52, 18.208], [6.689, 3.799, 18.433], [1.638, 5.677, 22.609], [8.074, 9.367, 18.121], [6.867, 5.559, 20.473], [6.888, 5.671, 22.614], [8.002, 7.423, 22.327], [5.474, 3.922, 22.132], [10.726, 0.423, 22.13], [1.198, 9.083, 20.565], [10.771, 5.676, 24.082], [0.875, 7.832, 16.774], [2.811, 1.72, 16.544], [6.77, 0.516, 18.475], [2.752, 7.427, 22.321], [2.753, 0.426, 22.324], [6.068, 1.246, 14.774], [6.887, 2.169, 22.616], [8.105, 2.167, 18.647], [1.636, 9.177, 22.61], [9.523, 2.235, 20.092], [5.444, 0.586, 19.933], [10.766, 9.177, 24.085], [1.639, 2.175, 22.612], [3.077, 2.176, 24.141], [8.29, 9.519, 12.443], [9.31, 3.901, 18.169], [9.493, 5.562, 20.051], [4.798, 5.832, 19.116], [5.513, 9.172, 24.083], [9.475, 3.92, 23.713], [5.519, 2.172, 24.089], [5.521, 5.676, 24.088], [8.324, 9.172, 24.148], [2.753, 3.925, 22.326], [4.266, 2.485, 19.682], [0.351, 3.951, 19.824], [10.725, 3.921, 22.127], [4.846, 6.587, 17.039], [3.01, 7.489, 17.199], [1.521, 2.121, 20.447], [7.031, 5.982, 16.85], [1.195, 8.335, 13.451], [2.738, 7.457, 19.68], [8.558, 1.315, 14.125], [1.98, 4.265, 15.479], [6.352, 3.904, 15.384], [4.081, 9.853, 16.226], [0.748, 6.604, 15.303], [1.592, 3.623, 18.253], [4.064, 4.72, 11.031], [0.52, 0.823, 16.319], [6.379, 0.788, 12.34], [0.325, 0.041, 13.632], [7.844, 2.14, 16.514], [4.306, 4.865, 16.239], [9.377, 8.372, 16.85], [7.532, 7.752, 14.809]]}, "run_times": ["melt and quench of 2 cells with the learned potential PET-MAD, 64 runs (163 atoms): 2,033 to 6,212 s each on 4 vCPUs (AMD EPYC, Intel Xeon).", "r²SCAN relaxation, 128 runs (163 atoms): 341 to 1,994 s each on 16 vCPUs (AMD EPYC, Intel Xeon).", "HSE06 single point, 4 runs (163 atoms): 802 to 1,280 s each on 16 vCPUs (AMD EPYC, Intel Xeon)."]}